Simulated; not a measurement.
{"formula": "EuPdCd", "space_group": "Pnma", "property": "orbital make-up of the electronic states", "method": {"name": "r²SCAN, with Löwdin's projections of the states", "program": "our DFT code", "known_error": "In our tests on 61 crystals, our DFT code and VASP agreed within 0.05 eV on a centre and 1 point on a share nine times in ten, but another choice of orbitals often changes a share by 10 to 60% of itself, and typically moves a centre by 0.1 eV, or by 0.3 for an early metal's d and 0.7 for a metal's p."}, "notes": ["Our DFT code projects the states on free atoms' orbitals, made orthogonal by Löwdin's method, and our own script averages over energy, so counts and shares are approximate.", "A shell's centre is the mean energy of the middle 80% of its filled states, over all its element's atoms, and its marks are the means around their 10% and 90% points. Its count includes its share of the bonds, so a formally empty shell has one too.", "In our tests against measurement (in arXiv:1505.05245 and arXiv:2007.11150), r²SCAN put the d states of Zn and Cd 1.6 to 3.2 eV too high.", "Energies are from the Fermi level, and states are counted down to −12 eV, or −17 for Eu 5d and Cd 4d. A shell may have gaps between its marks, so its centre is a mean and needn't be a level. Weight in a distant band can pull a mark far out, and the centre too.", "Densities of states are of both spins, and are converged to about 5%, except beside narrow peaks and in dips. Those at the Fermi level are averaged over about 0.1 eV, so beside a steep edge they take in its tail.", "The rest of the states lies in shells that aren't named, such as most elements' outer s, or in no orbital, as between the atoms. Most metals' empty p shells aren't projected on, so their neighbours' counts and shares take in part of that weight.", "The d shell of Eu is wide enough to take in part of the neighbours' states, so its weight in the filled states and at the Fermi level can be too high.", "These states are calculated without spin–orbit coupling, which would split Eu 4f.", "The remaining notes are on the crystal's structure and ground state.", "r²SCAN puts Eu's filled 4f levels too high, which narrows the gap of a compound of divalent Eu or closes it, and its volume can be 5% too small.", "r²SCAN can choose the wrong magnetic order in a metal."], "caution": "The crystal's structure or ground state is in some doubt; see the notes after the results.", "values": {"filled_shells": {"Eu 5d": {"electrons_per_atom": 1.8, "centre_eV": -2.35, "lower_mark_eV": -5.1, "upper_mark_eV": -0.4}, "Eu 4f": {"electrons_per_atom": 6.8, "centre_eV": -0.37, "lower_mark_eV": -0.5, "upper_mark_eV": -0.3}, "Pd 4d": {"electrons_per_atom": 9.5, "centre_eV": -2.96, "lower_mark_eV": -3.7, "upper_mark_eV": -2.3}, "Cd 4d": {"electrons_per_atom": 9.9, "centre_eV": -9.06, "lower_mark_eV": -9.3, "upper_mark_eV": -8.8}}, "states_at_the_fermi_level_per_eV_per_atom": 0.59, "mean_states_per_eV_per_atom_in_ranges_from_the_fermi_level": {"−1.5 to 0 eV": 1.85, "−0.3 to 0 eV": 1.48, "0 to 0.3 eV": 0.57, "0 to 1.5 eV": 0.6}, "shares_at_the_fermi_level_percent": {"Eu 5d": 31, "Eu 4f": 29, "Pd 4d": 7, "the rest": 33}, "states_at_the_fermi_level_per_eV_per_atom_of_its_element": {"Eu 5d": 0.56, "Eu 4f": 0.51, "Pd 4d": 0.12, "Cd 4d": 0.007}}, "structure": {"cell": {"a": 7.41, "b": 4.372, "c": 8.645}, "sites": [["Eu", "4c", 0.0361, 0.25, 0.181], ["Pd", "4c", 0.2609, 0.25, 0.8725], ["Cd", "4c", 0.1402, 0.25, 0.5619]], "relaxed_in": "r²SCAN", "starting_structure": "a measured one from the Crystallography Open Database"}, "ground_state": {"method": "r²SCAN", "program": "our DFT code", "energy_above_hull_meV_per_atom": 0, "magnetic_order": "ferromagnetic"}, "repeats": [{"of": "the analysis of the shells", "report": ["Our own script projected VASP's r²SCAN states of our DFT code's structure on free atoms' orbitals, made orthogonal by Löwdin's method, so counts and shares are approximate.", "Filled states per atom, of the shells that this analysis covers, with their centre, and in brackets their mean energies around the 10% and the 90% mark: Eu 5d, 1.8 electrons at −2.33 eV (−5.07 to −0.38); Eu 4f, 6.8 electrons at −0.34 eV (−0.48 to −0.26); Pd 4d, 9.5 electrons at −2.96 eV (−3.68 to −2.33); Cd 4d, 9.9 electrons at −9.02 eV (−9.22 to −8.80).", "Energies are from the Fermi level, and states are counted down to −12 eV, or −17 for Eu 5d and Cd 4d. A shell may have gaps between its marks, and a little weight in a distant band can pull either one far out. The d shell of Eu is wide enough to take in part of its neighbours' states, so its count can be too high."]}, {"of": "the analysis of the Fermi level", "report": ["Our own script projected VASP's r²SCAN states of our DFT code's structure on free atoms' orbitals, made orthogonal by Löwdin's method, so counts and shares are approximate.", "States at the Fermi level, per eV and per atom of each element: Eu 5d 0.568, Eu 4f 0.593, Pd 4d 0.124 and Cd 4d 0.007. So the states there are 31% Eu 5d, 32% Eu 4f, 7% Pd 4d and 30% in other orbitals. The d shell of Eu is wide enough to take in part of its neighbours' states, so its share can be too high.", "All the states, of both spins, per eV and atom: 0.616 at the Fermi level. Below it they average 2.314 over 0.3 eV and 1.849 over 1.5 eV, and above it 0.590 and 0.607.", "Within 1.5 eV of the Fermi level, and averaged over about 0.1 eV, that density is highest (9.38) at −0.35 eV, and stays above half of that from −0.47 to −0.23 eV. It is lowest (0.32) at −1.20 eV."]}], "notes_on_the_results": {"notes": ["Within 1.5 eV of the Fermi level the density of states, per eV and atom and averaged over about 0.1 eV, is highest (9.47) at −0.35 eV. It stays above half of that from −0.47 to −0.28 eV. Within 1.5 eV of the Fermi level it is lowest (0.32) at −1.20 eV.", "The remaining notes are on the crystal's structure and ground state.", "Learned potentials relaxed some other structures of this formula and put them higher, and DFT didn't calculate them, so one may still be lower."]}, "run_times": {"this_property": ["Our DFT code, r²SCAN single point with density of states (12 atoms, 160 k-points, 1,080-point k-mesh for the density of states, spin-polarised): 1.7 min on 16 vCPUs (AMD EPYC)."]}}